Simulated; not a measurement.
{"formula": "Mg2SeS", "space_group": "P-4m2", "property": "Pockels effect", "method": {"name": "r²SCAN perturbation theory for χ⁽²⁾, the Raman tensors, the Born charges and the vibrations at Γ, in a clamped cell at 0 K and at low optical frequency", "program": "The DFT code for the response and the vibrations for the crystal's structure, with our own scripts for combining those by Veithen, Gonze and Ghosez's formula", "known_error": "In our tests on ten bulk crystals with gaps over 1.5 eV in r²SCAN, a main entry was typically 16% from the measured one and 0.6 to 1.3 times it, but three or four times off against films of AlN and GaN, and other entries were rougher."}, "notes": ["r is in Voigt's notation, with x, y and z along a, b and c. Symmetry gives the entries that aren't listed, and all change sign in the inverted crystal.", "Each largest value is over all polarisations of the light and directions of the field. The field's sense, which isn't given, is the one that makes r positive, and its parts' signs follow that.", "A field E changes the refractive index n by −n³rE/2.", "The remaining notes are on the crystal's structure and ground state.", "The gap in r²SCAN is typically 20 to 30% too narrow, by our tests."], "values": {"largest_r_pm_per_V": 0.1, "largest_n3r_pm_per_V": 0.8, "largest_n3r_over_the_permittivity_along_the_field_pm_per_V": 0.12, "of_the_largest_r": {"light_polarised": "at θ = 53° from z and φ = 0° from x", "field": "at θ = 58° from z and φ = 0° from x", "electrons_part_pm_per_V": -0.68, "ions_part_pm_per_V": 0.78, "clamped_permittivity_along_the_field": 6.5, "vibrations_that_give_most": [{"frequency_cm-1": 322, "part_pm_per_V": 0.33, "kinetic_energy": "53% on Mg and 47% on S"}, {"frequency_cm-1": 278, "part_pm_per_V": 0.22, "kinetic_energy": "77% on Mg and 22% on Se"}, {"frequency_cm-1": 311, "part_pm_per_V": 0.19, "kinetic_energy": "55% on Mg and 43% on S"}]}, "r_pm_per_V": {"r51": 0.09, "r13": 0.08}, "electrons_parts_pm_per_V": {"r51": -0.59, "r13": -0.59}, "ions_parts_pm_per_V": {"r51": 0.67, "r13": 0.67}, "refractive_indices_for_light_polarised": {"across c": 2.003, "along c": 2.004}}, "structure": {"cell": {"a": 4.106, "c": 5.797}, "sites": [["Mg", "2g", 0, 0.5, 0.2627], ["Se", "1a", 0, 0, 0], ["S", "1c", 0.5, 0.5, 0.5]], "relaxed_in": "r²SCAN", "starting_structure": "a calculated one from the Materials Project"}, "ground_state": {"method": "r²SCAN", "program": "dft", "energy_above_hull_meV_per_atom": 26, "magnetic_order": "none"}, "notes_on_the_results": {"notes": ["The electrons' response keeps r²SCAN's own gap, which is about 3.5 eV on its k-mesh, though a mesh can miss the band edges. The cell is clamped, as above its acoustic resonances, so the part that a piezoelectric strain adds is left out.", "The product n³r is largest for about the same light and field as r.", "The ratio of n³r to the clamped permittivity along the field is largest for about the same light and field as r.", "The largest r is a small remainder of larger parts that nearly cancel, so in proportion it's less sure than usual, and may depend much on the structure.", "The structure was relaxed with older ones."]}, "run_times": {"this_property": ["r²SCAN DFPT Γ-point phonons, permittivity and Born charges with their ground state (4 atoms, 96 k-points, further k-points of its own for the field's response): 14 s on 16 vCPUs (Intel Xeon).", "r²SCAN DFPT Raman tensors and χ⁽²⁾ with their ground state (4 atoms, 48 k-points, further k-points of its own for the field's response): 57 s on 16 vCPUs (Intel Xeon).", "Together these used 19 vCPU-minutes."]}}